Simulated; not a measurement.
{"formula": "Ba2Ag3InBi4", "space_group": "P-4m2", "property": "relaxed structure and formation energy", "method": {"name": "r²SCAN+rVV10", "program": "our DFT code"}, "notes": ["A learned potential took the relaxation's first steps, and DFT finished it. No distortion of lower symmetry was looked for, except any that an order of spins or orbitals brings, so the crystal may be unstable against one.", "The hull is built from a list of measured and predicted phases of these elements, in the same method. Most of those were relaxed by a learned potential and then loosely by DFT, which in a few left the potential's cell as it was.", "In our tests the cohesive energies of 22 transition metals missed by 0.4 eV per atom on average, and a compound carries its elements' errors in proportion.", "Without spin–orbit coupling, which lowers free atoms of Tl, Pb, Bi and Po, the cohesive energy is too high.", "The states at the Fermi level are averaged over about 0.1 eV.", "A label such as Ag1 counts that element's sites, in the structure's order.", "The formation energy is relative to bcc Ba, fcc Ag, fcc In and rhombohedral Bi.", "Our list of phases has no other structure of this formula, so none was compared."], "structure": {"cell": {"a": 5.084, "c": 11.666}, "sites": [["Ba", "2g", 0, 0.5, 0.2552], ["Ag", "1a", 0, 0, 0], ["Ag", "2g", 0, 0.5, 0.6237], ["In", "1b", 0.5, 0.5, 0], ["Bi", "1c", 0.5, 0.5, 0.5], ["Bi", "1d", 0, 0, 0.5], ["Bi", "2g", 0, 0.5, 0.8639]], "relaxed_in": "r²SCAN+rVV10", "before_relaxation": {"source": "a calculated one from the Alexandria database", "space_group": "P-4m2", "cell": {"a": 5.126, "c": 12.039}, "sites": [["Ba", "2g", 0, 0.5, 0.2546], ["Ag", "1a", 0, 0, 0], ["Ag", "2g", 0, 0.5, 0.6266], ["In", "1b", 0.5, 0.5, 0], ["Bi", "1c", 0.5, 0.5, 0.5], ["Bi", "1d", 0, 0, 0.5], ["Bi", "2g", 0, 0.5, 0.8629]]}}, "values": {"formation_energy_eV_per_atom": -0.464, "energy_above_hull_meV_per_atom": 52, "cohesive_energy_eV_per_atom": 3.14, "band_gap_eV": 0.0, "states_at_fermi_level_per_eV_per_atom": 0.23, "unenhanced_sommerfeld_coefficient_mJ_per_K2_per_mol_of_atoms": 0.53, "density_g_per_cm3": 8.53, "volume_Å3_per_atom": 30.16, "magnetic_order": "none", "formation_energy_with_spin_orbit_eV_per_atom": -0.447, "band_gap_with_spin_orbit_eV": 0.0, "states_at_fermi_level_with_spin_orbit_per_eV_per_atom": 0.25, "dimensions_of_bonding": 3, "is_polar": false, "nearest_neighbours_Å": {"Ag–Bi": 2.8, "In–Bi": 3.0, "Ba–Bi": 3.82}, "neighbours": {"Ba": "8 Bi (4 at 3.82 and 4 at 3.85 Å), 6 Ag (4 at 3.86 and 2 at 3.92 Å) and 2 In at 3.92 Å [1 more Bi at 4.57 Å]", "Ag1": "4 Bi at 3.00 Å, 4 In at 3.60 Å and 4 Ba at 3.92 Å", "Ag2": "5 Bi (1 at 2.80 and 4 at 2.92 Å) and 4 Ba at 3.86 Å", "In": "4 Bi at 3.00 Å, 4 Ag at 3.60 Å and 4 Ba at 3.92 Å", "Bi1 and Bi2": "4 Ag at 2.92 Å, 4 Bi at 3.60 Å and 4 Ba at 3.82 Å [distorted cuboctahedron]", "Bi3": "3 Ag (1 at 2.80 and 2 at 3.00 Å), 2 In at 3.00 Å and 4 Ba at 3.85 Å [1 more Ba at 4.57 Å]"}, "lowest_mixture_of_other_formulas": [{"formula": "BaBi2", "space_group": "P2_1/m", "share_of_atoms": 0.6, "formation_energy_eV_per_atom": -0.817, "structure_is_by_analogy": true}, {"formula": "Ag3In", "space_group": "Pmmn", "share_of_atoms": 0.4, "formation_energy_eV_per_atom": -0.063, "structure_is_by_analogy": true}], "energy_above_that_mixture_meV_per_atom": 52}, "notes_on_the_results": {"notes": ["The values with spin–orbit coupling rest on a further run, with no atom moved. All the others leave it out. In our tests on six compounds, our DFT code and VASP differed by 0.01 eV per atom on average in the coupling's effect on the formation energy. The coupling's change in the states at the Fermi level is only rough, above all near a band's edge, since its tetrahedra aren't corrected for the bands' curvature.", "No lower state came from starting with parallel or opposed spins."], "on_the_method": {"known_error": "On compounds with a large volume per atom in our tests, it missed measured formation enthalpies by 0.06 eV per atom and volumes by 1.7% on average. Its competing phases and elements may have used any of our builds. Put on one zero, their energies agreed within 0.13 meV per atom in nine of ten, but about one magnetic run in fifty ended in another state."}}, "run_times": {"relaxation_and_ground_state": ["The learned potential PET-MAD, first guess at the structure, which DFT may not use (10 atoms): 10 s on 4 vCPUs (AMD EPYC).", "Our DFT code, r²SCAN+rVV10 single point, 8 runs (10 atoms): from 16 s (100 k-points, light settings) to 35 s (294 k-points) on 4 vCPUs (AMD EPYC), summing to 3.0 min.", "Our DFT code, r²SCAN+rVV10 single point, 2 runs (20 atoms, spin-polarised, light settings): 16 s (50 k-points) and 19 s (75 k-points) on 16 vCPUs (AMD EPYC).", "Our DFT code, r²SCAN+rVV10 relaxation (10 atoms, 128 k-points, 5 steps): 12 s on 16 vCPUs (AMD EPYC).", "Our DFT code, r²SCAN+rVV10 single point with band energies (10 atoms, 144 k-points, bands at 91 k-points): 18 s on 16 vCPUs (AMD EPYC).", "Our DFT code, r²SCAN+rVV10 single point with density of states (10 atoms, 64 k-points, 512-point k-mesh for the density of states): 9 s on 16 vCPUs (AMD EPYC).", "Our DFT code, r²SCAN+rVV10+SOC single point with density of states (10 atoms, 64 k-points, 512-point k-mesh for the density of states): 52 s on 16 vCPUs (AMD EPYC).", "Together these used 46 vCPU-minutes."]}}